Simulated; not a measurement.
{"formula": "Sr2Co2CP2", "space_group": "C2/m", "property": "magnetic moments under pressure", "method": {"name": "r²SCAN, from cells of slightly less and more volume with the shape and atoms relaxed, at 0 K", "program": "dft", "known_error": "In our tests of r²SCAN on three strongly magnetic metals, the net moment's fall with pressure was within 12% of the measured one in two of them, but three times too small in YFe₂, and in 29 crystals whose d ln m/d ln V was 1 or more, another meta-GGA found no magnetic order in half, and typically differed by a factor of two in the rest."}, "notes": ["The remaining notes are on the crystal's structure and ground state.", "r²SCAN puts the magnetic metals Cr, Fe and Co too low in energy beside many of their compounds, so one that has been made can seem unstable, most of all where that element is among its competing phases.", "r²SCAN can give a metal moments that are too large, or that the real one lacks, and can choose the wrong order."], "caution": "The crystal's structure or ground state is in some doubt; see the notes after the results.", "values": {"log_moment_slope_with_log_volume": 3.25, "hydrostatic_bulk_modulus_GPa": 76.6}, "structure": {"cell": {"a": 10.843, "b": 3.873, "c": 7.032, "beta": 124.28}, "sites": [["Sr", "4i", 0.4416, 0, 0.6813], ["Co", "4i", 0.1811, 0, 0.0666], ["C", "2a", 0, 0, 0], ["P", "4i", 0.1988, 0, 0.7627]], "relaxed_in": "r²SCAN", "starting_structure": "a calculated one from the Alexandria database"}, "ground_state": {"method": "r²SCAN", "program": "dft", "energy_above_hull_meV_per_atom": 136, "magnetic_order": "antiferromagnetic"}, "notes_on_the_results": {"notes": ["With 2% less and more volume (steps of 0.02 in ln V), and the shape and atoms relaxed, in the same magnetic order, the pressure changes by +1.62 and −1.45 GPa, which is a bulk modulus of 76.6 GPa. Each 1% of volume changes a by 0.28%, b by 0.29% and c by 0.37%, and the angles too.", "The integral of the spin density's size, which is 0.24 μB per atom, changes by −6.61% when squeezed and by +6.40% when stretched, so d ln m/d ln V is 3.25.", "The remaining notes are on the crystal's structure and ground state.", "In its magnetic order, a distortion strains the crystal by up to 0.3% and shifts atoms by up to 0.01 Å, which is averaged out in the structure that is given."]}, "run_times": {"this_property": ["r²SCAN relaxation in a fixed cell, 9 runs (14 atoms, 384 k-points, spin-polarised): from 74 s (2 steps) to 2.5 min (4 steps) on 16 vCPUs (Intel Xeon), summing to 17 min."]}}